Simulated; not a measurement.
{"formula": "MnFe2O4", "space_group": "Fd-3m", "property": "magnetic ordering temperature, exchange couplings and magnons", "method": {"name": "r²SCAN linear response, with a classical Monte Carlo", "program": "The DFT code and UppASD 6.0.2"}, "notes": ["The spins are turned slightly, with all the electrons free to relax, and the energy is mapped on E = −Σ J e·e over pairs of unit vectors, so a positive J favours parallel spins.", "In a ferrimagnet the Curie–Weiss temperature describes only the susceptibility far above the transition, and says little about the transition itself.", "The magnons are from linear spin-wave theory without anisotropy.", "The response leaves out the U with which the crystal was relaxed.", "The Curie–Weiss temperature is much rougher than an ordering temperature, and can have the wrong sign where couplings compete.", "A coupling's neighbours are the number of such pairs that an atom of its first site has, on average.", "With the same couplings, quantum spins S would have mean-field and Curie–Weiss temperatures (S + 1)/S times as large as these classical ones.", "The remaining notes are on the crystal's structure and ground state.", "In our tests on oxides, the gap in r²SCAN with a U missed measured ones by 0.5 eV on average, and was about as often too wide as too narrow.", "r²SCAN+U can choose the wrong magnetic order, or give one to a crystal that really has none."], "values": {"curie_temperature_K": 616, "mean_field_temperature_K": 817, "curie_weiss_temperature_K": -1010, "model_keeps_the_order": true, "magnon_bandwidth_meV": 138, "spin_wave_stiffness_meV_Å2": 476, "exchange_stiffness_pJ_per_m": 12, "mean_spins_with_what_they_induce_μB": {"Mn": 4.61, "Fe": 4.81}, "chief_couplings": [{"pair": "Fe–Fe", "distance_Å": 3.02, "neighbours": 6, "spins": "parallel", "J_meV": -5.9}, {"pair": "Mn–Fe", "distance_Å": 3.54, "neighbours": 12, "spins": "opposed", "J_meV": -28.4}, {"pair": "Mn–Mn", "distance_Å": 3.69, "neighbours": 4, "spins": "parallel", "J_meV": -3.8}]}, "measured": ["The measured magnetic order is ferrimagnetic, at 1.6 K, by neutron diffraction, on a powder (Levy et al., Solid State Communications, 2015).", "The measured Curie temperature is about 573 K (quoted by Winkler et al., Physical Review B, 2009).", "A real order can be non-collinear, or repeat over a longer distance than any of the few arrangements that are calculated.", "Measured: Curie temperature 573 K (spinel, about 20% inverse).", "Measured: Curie temperature 573 K (spinel, about 80% normal spinel).", "Measured: Curie temperature 300 °C, or 573 K (polycrystal).", "Measured: Curie-Weiss temperature 580 K (spinel, polycrystal, magnetic susceptibility)."], "structure": {"origin_choice": 2, "cell": {"a": 8.532}, "sites": [["Mn", "8a", 0.125, 0.125, 0.125], ["Fe", "16d", 0.5, 0.5, 0.5], ["O", "32e", 0.2613, 0.2613, 0.2613]], "relaxed_in": "r²SCAN+U (U = 1.7 eV on Mn and 2.5 eV on Fe)", "starting_structure": "a calculated one from the Materials Project"}, "ground_state": {"method": "r²SCAN+U", "program": "dft", "energy_above_hull_meV_per_atom": 0, "magnetic_order": "ferrimagnetic"}, "notes_on_the_results": {"notes": ["In this calculation it is an insulator, with a gap of 0.18 eV. That is judged on a k-mesh, between whose points so narrow a gap may close. The moment on O (0.28 μB) counts as induced, and not as a spin. Induced moments are by Hirshfeld's partitioning.", "All of one atom's couplings add up to: Mn +322, Fe +130 meV. In such a sum each counts as positive where it favours this order. The model fades them out between 7 and 14 Å, and each sum is of the faded ones, though the chief couplings are given whole. In the model, parallel spins lie 229 meV per spin above this order, with the structure held.", "In the model this order is stable against every small turn, so no spiral, canting or other order lies lower.", "The response is on a k-mesh of 216 points, with a smearing of 0.05 eV. The DFT code warned that this smearing is too wide for a gap on that mesh, so the couplings may be far from those at 0 K.", "For Cr, Mn, Fe and Ni, r²SCAN's couplings are usually too strong (judging by Alaei et al., arXiv:2504.15764). Classical spins order too low, which partly hides that in the temperature."]}, "run_times": {"this_property": ["r²SCAN single point (14 atoms, 5×5×5 k-mesh, spin-polarised, light settings): 9 s on 4 vCPUs (AMD EPYC).", "r²SCAN single point with exchange couplings (14 atoms, 6×6×6 k-mesh, spin-polarised): 3.0 min on 16 vCPUs (Intel Xeon).", "UppASD, classical Heisenberg Monte Carlo temperature scan with the model's ground state and spin waves (6 spins and 1,434 couplings per cell, supercells of some thousands of spins): 2.6 min on 2 vCPUs (AMD EPYC).", "Together these used 53 vCPU-minutes."]}}